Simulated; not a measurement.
{"material": "monolayer h-BN on Zn(0001)", "family": "monolayer boron nitride on conductors", "design": {"channel": "h-BN", "contact": "Zn", "face": null}, "system": "monolayer h-BN on Zn(0001)", "channel": "h-BN", "contact": "Zn", "contact_structure": "hcp", "contact_face": "(0001)", "method": "One unstrained sheet on a slab of the contact, relaxed in r²SCAN+rVV10 by our DFT code, with 0.1 eV of Gaussian smearing, from a structure that the learned potential PET-MAD had chosen and relaxed. The free sheet's HSE06 band edges, with spin–orbit shifts from r²SCAN in VASP, are placed by the electrostatic potential at the sheet's innermost atoms. The values are the cells' weighted mean.", "check_against_measurements": {"summary": "Against published spectra on nine clean conductors (graphite, and faces of Cu, Ni, Pt, Ir, Rh and Ru, such as those of Fernandez et al.), the hole barriers were all too low, by 0.49 eV on average. The change from one contact to another was 0.40 eV off (root mean square), against 0.93 for predicting no change, or 0.39 against 0.52 without Ni. Rh counts at the upper of its two bands, and Ru at an upper band that was read by eye from a figure of Brugger et al. (2008). With the value that they state, the change is 1.14 eV off, against 1.44. A tenth measured contact gave no result. The other properties, the metallic compounds and the layered conductors but graphite weren't compared. These figures are from single relaxations, with no second start close to the contact.", "properties": {"hole barrier": {"bar": "missed, with an error in a change of 1.14 eV if Ru counts at its source's own value, against a bar of 0.40 and 1.44 for predicting no change, though the least resolved change rests on the 0.40 eV that its upper band gives", "least_change_taken_as_resolved": "0.4 eV"}}}, "known_limit": "A grown sheet's large moiré, with its tightly and loosely bound regions, isn't represented. Free h-BN's calculated conduction edge lies at Γ and near the vacuum level, so it is probably a diffuse state outside the sheet, which a contact would move. It was shifted rigidly all the same. The barrier to the sheet's own band at K is about 0.5 eV higher.", "limits": "This is an ideal, clean and static contact to an undoped sheet, unlike a metal that is evaporated straight onto one. The free sheet's edges are moved rigidly, which leaves out the contact's screening of the gap and the mixing of their states. Barriers read from transistors can be far lower. Only pure Fe, Co and Ni have spin, and no charge density wave is looked for, though a contact's free top layer can relax into one. The sheet can shift one thin slab's work function by up to about 0.3 eV.", "definitions": "The electron barrier is the sheet's conduction edge less the Fermi level, and the hole barrier the Fermi level less its valence edge. The spacing is between the two facing planes of atoms. The work of separation parts the two without letting either relax.", "free_sheet": {"structure": "honeycomb", "lattice_A": [2.499, 2.499], "ionisation_energy_eV": 6.576, "electron_affinity_eV": 0.955}, "values": {"electron_barrier_eV": 2.778, "hole_barrier_eV": 2.843, "work_function_of_slab_underside_eV": 4.225, "vacuum_level_change_on_adding_sheet_eV": -0.425, "rigid_work_of_separation_J_per_m2": 0.324, "spacing_between_outer_planes_A": 3.518}, "cells": [{"contact_thickness": "4 planes", "contact_strains": [-0.0039, -0.0039], "area_A2": 70.33, "weight": 0.5, "values": {"electron_barrier_eV": 2.846, "hole_barrier_eV": 2.775, "work_function_of_slab_underside_eV": 4.299, "vacuum_level_change_on_adding_sheet_eV": -0.43, "rigid_work_of_separation_J_per_m2": 0.321, "spacing_between_outer_planes_A": 3.527}, "largest_force_eV_per_A": 0.01, "structure_from_learned_potential": {"cell_A": [[-2.499, 8.658, 0.0], [-6.249, -6.494, 0.0], [0.0, 0.0, 24.69]], "symbols": ["B", "N", "B", "N", "B", "N", "B", "N", "B", "N", "B", "N", "B", "N", "B", "N", "B", "N", "B", "N", "B", "N", "B", "N", "B", "N", "Zn", "Zn", "Zn", "Zn", "Zn", "Zn", "Zn", "Zn", "Zn", "Zn", "Zn", "Zn", "Zn", "Zn", "Zn", "Zn", "Zn", "Zn", "Zn", "Zn", "Zn", "Zn", "Zn", "Zn", "Zn", "Zn", "Zn", "Zn", "Zn", "Zn", "Zn", "Zn", "Zn", "Zn", "Zn", "Zn", "Zn", "Zn", "Zn", "Zn", "Zn", "Zn", "Zn", "Zn", "Zn", "Zn", "Zn", "Zn"], "positions_A": [[-7.916, 0.837, 17.665], [-7.916, 2.28, 17.67], [-9.166, 3.002, 17.68], [-9.165, 4.445, 17.676], [-10.414, 5.166, 17.675], [-10.414, 6.61, 17.659], [-6.666, 3.002, 17.687], [-6.666, 4.445, 17.686], [-7.916, 5.167, 17.686], [-7.916, 6.611, 17.669], [-9.165, 7.332, 17.664], [-9.166, 8.775, 17.655], [-5.416, 5.166, 17.69], [-5.417, 6.61, 17.678], [-6.666, 7.332, 17.679], [-6.667, 8.775, 17.669], [-7.916, 9.496, 17.672], [-7.916, 10.939, 17.676], [-2.916, 5.166, 17.669], [-2.918, 6.608, 17.66], [-4.167, 7.331, 17.675], [-4.167, 8.773, 17.67], [-5.416, 9.495, 17.677], [-5.416, 10.939, 17.673], [-6.665, 11.66, 17.683], [-6.665, 13.103, 17.675], [0.005, -0.005, 14.332], [-1.26, 4.331, 14.372], [-1.876, 1.804, 14.318], [-2.506, -0.72, 14.308], [-3.132, -3.242, 14.305], [-3.128, 6.141, 14.362], [-3.752, 3.616, 14.317], [-4.376, 1.083, 14.326], [-5.012, -1.446, 14.34], [-5.629, -3.973, 14.304], [-6.245, 2.883, 14.315], [-6.872, 0.356, 14.378], [-1.041, -1.082, 11.856], [-2.291, 3.247, 11.856], [-2.916, 0.722, 11.856], [-3.541, -1.804, 11.856], [-4.166, -4.329, 11.856], [-4.166, 5.051, 11.856], [-4.791, 2.525, 11.856], [-5.415, 0.0, 11.856], [-6.04, -2.525, 11.856], [-6.665, -5.051, 11.856], [-7.29, 1.804, 11.856], [-7.915, -0.722, 11.856], [0.0, 0.0, 9.453], [-1.25, 4.329, 9.453], [-1.875, 1.804, 9.453], [-2.499, -0.722, 9.453], [-3.124, -3.247, 9.453], [-3.124, 6.133, 9.453], [-3.749, 3.608, 9.453], [-4.374, 1.082, 9.453], [-4.999, -1.443, 9.453], [-5.624, -3.968, 9.453], [-6.249, 2.886, 9.453], [-6.873, 0.361, 9.453], [-1.041, -1.082, 7.0], [-2.291, 3.247, 7.0], [-2.916, 0.722, 7.0], [-3.541, -1.804, 7.0], [-4.166, -4.329, 7.0], [-4.166, 5.051, 7.0], [-4.791, 2.525, 7.0], [-5.415, 0.0, 7.0], [-6.04, -2.525, 7.0], [-6.665, -5.051, 7.0], [-7.29, 1.804, 7.0], [-7.915, -0.722, 7.0]]}, "structure_after_dft": {"cell_A": [[-2.499, 8.658, 0.0], [-6.249, -6.494, 0.0], [0.0, 0.0, 24.69]], "symbols": ["B", "N", "B", "N", "B", "N", "B", "N", "B", "N", "B", "N", "B", "N", "B", "N", "B", "N", "B", "N", "B", "N", "B", "N", "B", "N", "Zn", "Zn", "Zn", "Zn", "Zn", "Zn", "Zn", "Zn", "Zn", "Zn", "Zn", "Zn", "Zn", "Zn", "Zn", "Zn", "Zn", "Zn", "Zn", "Zn", "Zn", "Zn", "Zn", "Zn", "Zn", "Zn", "Zn", "Zn", "Zn", "Zn", "Zn", "Zn", "Zn", "Zn", "Zn", "Zn", "Zn", "Zn", "Zn", "Zn", "Zn", "Zn", "Zn", "Zn", "Zn", "Zn", "Zn", "Zn"], "positions_A": [[-7.912, 0.842, 17.74], [-7.912, 2.285, 17.753], [-9.161, 3.007, 17.753], [-9.16, 4.45, 17.757], [-10.41, 5.171, 17.748], [-10.41, 6.614, 17.74], [-6.662, 3.007, 17.754], [-6.661, 4.45, 17.764], [-7.911, 5.171, 17.753], [-7.911, 6.615, 17.75], [-9.16, 7.336, 17.737], [-9.161, 8.779, 17.738], [-5.412, 5.171, 17.756], [-5.412, 6.614, 17.759], [-6.661, 7.336, 17.751], [-6.662, 8.779, 17.755], [-7.911, 9.501, 17.746], [-7.912, 10.944, 17.758], [-2.912, 5.17, 17.741], [-2.913, 6.613, 17.742], [-4.162, 7.335, 17.75], [-4.162, 8.778, 17.758], [-5.412, 9.5, 17.754], [-5.411, 10.943, 17.757], [-6.661, 11.664, 17.753], [-6.661, 13.107, 17.756], [0.005, -0.0, 14.224], [-1.254, 4.33, 14.241], [-1.876, 1.805, 14.217], [-2.499, -0.721, 14.218], [-3.126, -3.245, 14.216], [-3.123, 6.137, 14.229], [-3.75, 3.611, 14.222], [-4.373, 1.079, 14.221], [-5.002, -1.447, 14.227], [-5.626, -3.97, 14.217], [-6.245, 2.884, 14.218], [-6.87, 0.358, 14.244], [-1.041, -1.082, 11.791], [-2.291, 3.247, 11.791], [-2.916, 0.722, 11.791], [-3.541, -1.804, 11.791], [-4.166, -4.329, 11.791], [-4.166, 5.051, 11.791], [-4.791, 2.525, 11.791], [-5.415, 0.0, 11.791], [-6.04, -2.525, 11.791], [-6.665, -5.051, 11.791], [-7.29, 1.804, 11.791], [-7.915, -0.722, 11.791], [0.0, 0.0, 9.445], [-1.25, 4.329, 9.445], [-1.875, 1.804, 9.445], [-2.499, -0.722, 9.445], [-3.124, -3.247, 9.445], [-3.124, 6.133, 9.445], [-3.749, 3.608, 9.445], [-4.374, 1.082, 9.445], [-4.999, -1.443, 9.445], [-5.624, -3.968, 9.445], [-6.249, 2.886, 9.445], [-6.873, 0.361, 9.445], [-1.041, -1.082, 7.017], [-2.291, 3.247, 7.017], [-2.916, 0.722, 7.017], [-3.541, -1.804, 7.017], [-4.166, -4.329, 7.017], [-4.166, 5.051, 7.017], [-4.791, 2.525, 7.017], [-5.415, 0.0, 7.017], [-6.04, -2.525, 7.017], [-6.665, -5.051, 7.017], [-7.29, 1.804, 7.017], [-7.915, -0.722, 7.017]]}}, {"contact_thickness": "5 planes", "contact_strains": [-0.0039, -0.0039], "area_A2": 70.33, "weight": 0.5, "values": {"electron_barrier_eV": 2.71, "hole_barrier_eV": 2.911, "work_function_of_slab_underside_eV": 4.152, "vacuum_level_change_on_adding_sheet_eV": -0.419, "rigid_work_of_separation_J_per_m2": 0.328, "spacing_between_outer_planes_A": 3.51}, "largest_force_eV_per_A": 0.006, "structure_from_learned_potential": {"cell_A": [[-2.499, 8.658, 0.0], [-6.249, -6.494, 0.0], [0.0, 0.0, 27.109]], "symbols": ["B", "N", "B", "N", "B", "N", "B", "N", "B", "N", "B", "N", "B", "N", "B", "N", "B", "N", "B", "N", "B", "N", "B", "N", "B", "N", "Zn", "Zn", "Zn", "Zn", "Zn", "Zn", "Zn", "Zn", "Zn", "Zn", "Zn", "Zn", "Zn", "Zn", "Zn", "Zn", "Zn", "Zn", "Zn", "Zn", "Zn", "Zn", "Zn", "Zn", "Zn", "Zn", "Zn", "Zn", "Zn", "Zn", "Zn", "Zn", "Zn", "Zn", "Zn", "Zn", "Zn", "Zn", "Zn", "Zn", "Zn", "Zn", "Zn", "Zn", "Zn", "Zn", "Zn", "Zn", "Zn", "Zn", "Zn", "Zn", "Zn", "Zn", "Zn", "Zn", "Zn", "Zn", "Zn", "Zn"], "positions_A": [[-11.054, -3.836, 20.091], [-11.054, -2.393, 20.089], [-12.304, -1.672, 20.101], [-12.304, -0.229, 20.093], [-13.554, 0.493, 20.11], [-13.554, 1.936, 20.095], [-9.804, -1.672, 20.09], [-9.804, -0.229, 20.071], [-11.054, 0.492, 20.083], [-11.055, 1.935, 20.071], [-12.305, 2.657, 20.089], [-12.305, 4.1, 20.084], [-8.555, 0.494, 20.076], [-8.556, 1.937, 20.064], [-9.806, 2.657, 20.076], [-9.806, 4.1, 20.084], [-11.055, 4.822, 20.095], [-11.054, 6.265, 20.093], [-6.056, 0.494, 20.095], [-6.056, 1.937, 20.083], [-7.306, 2.658, 20.085], [-7.306, 4.101, 20.093], [-8.556, 4.822, 20.105], [-8.555, 6.266, 20.106], [-9.805, 6.987, 20.104], [-9.805, 8.431, 20.084], [0.002, -0.004, 16.815], [-1.255, 4.324, 16.733], [-1.868, 1.8, 16.764], [-2.502, -0.711, 16.798], [-3.126, -3.235, 16.744], [-3.135, 6.136, 16.807], [-3.75, 3.609, 16.746], [-4.381, 1.086, 16.736], [-5.007, -1.436, 16.734], [-5.618, -3.971, 16.749], [-6.25, 2.888, 16.758], [-6.888, 0.358, 16.773], [-1.041, -1.082, 14.277], [-2.291, 3.247, 14.277], [-2.916, 0.722, 14.277], [-3.541, -1.804, 14.277], [-4.166, -4.329, 14.277], [-4.166, 5.051, 14.277], [-4.791, 2.525, 14.277], [-5.415, 0.0, 14.277], [-6.04, -2.525, 14.277], [-6.665, -5.051, 14.277], [-7.29, 1.804, 14.277], [-7.915, -0.722, 14.277], [0.0, 0.0, 11.869], [-1.25, 4.329, 11.869], [-1.875, 1.804, 11.869], [-2.499, -0.722, 11.869], [-3.124, -3.247, 11.869], [-3.124, 6.133, 11.869], [-3.749, 3.608, 11.869], [-4.374, 1.082, 11.869], [-4.999, -1.443, 11.869], [-5.624, -3.968, 11.869], [-6.249, 2.886, 11.869], [-6.873, 0.361, 11.869], [-1.041, -1.082, 9.462], [-2.291, 3.247, 9.462], [-2.916, 0.722, 9.462], [-3.541, -1.804, 9.462], [-4.166, -4.329, 9.462], [-4.166, 5.051, 9.462], [-4.791, 2.525, 9.462], [-5.415, 0.0, 9.462], [-6.04, -2.525, 9.462], [-6.665, -5.051, 9.462], [-7.29, 1.804, 9.462], [-7.915, -0.722, 9.462], [0.0, 0.0, 7.0], [-1.25, 4.329, 7.0], [-1.875, 1.804, 7.0], [-2.499, -0.722, 7.0], [-3.124, -3.247, 7.0], [-3.124, 6.133, 7.0], [-3.749, 3.608, 7.0], [-4.374, 1.082, 7.0], [-4.999, -1.443, 7.0], [-5.624, -3.968, 7.0], [-6.249, 2.886, 7.0], [-6.873, 0.361, 7.0]]}, "structure_after_dft": {"cell_A": [[-2.499, 8.658, 0.0], [-6.249, -6.494, 0.0], [0.0, 0.0, 27.109]], "symbols": ["B", "N", "B", "N", "B", "N", "B", "N", "B", "N", "B", "N", "B", "N", "B", "N", "B", "N", "B", "N", "B", "N", "B", "N", "B", "N", "Zn", "Zn", "Zn", "Zn", "Zn", "Zn", "Zn", "Zn", "Zn", "Zn", "Zn", "Zn", "Zn", "Zn", "Zn", "Zn", "Zn", "Zn", "Zn", "Zn", "Zn", "Zn", "Zn", "Zn", "Zn", "Zn", "Zn", "Zn", "Zn", "Zn", "Zn", "Zn", "Zn", "Zn", "Zn", "Zn", "Zn", "Zn", "Zn", "Zn", "Zn", "Zn", "Zn", "Zn", "Zn", "Zn", "Zn", "Zn", "Zn", "Zn", "Zn", "Zn", "Zn", "Zn", "Zn", "Zn", "Zn", "Zn", "Zn", "Zn"], "positions_A": [[-11.052, -3.833, 20.138], [-11.051, -2.39, 20.142], [-12.301, -1.669, 20.138], [-12.301, -0.226, 20.14], [-13.551, 0.496, 20.14], [-13.551, 1.939, 20.144], [-9.802, -1.669, 20.132], [-9.801, -0.226, 20.123], [-11.052, 0.495, 20.124], [-11.052, 1.938, 20.126], [-12.302, 2.66, 20.134], [-12.302, 4.103, 20.142], [-8.552, 0.496, 20.12], [-8.553, 1.94, 20.12], [-9.803, 2.661, 20.122], [-9.803, 4.103, 20.136], [-11.052, 4.825, 20.137], [-11.051, 6.268, 20.141], [-6.052, 0.496, 20.135], [-6.053, 1.94, 20.138], [-7.303, 2.661, 20.129], [-7.303, 4.104, 20.141], [-8.553, 4.825, 20.138], [-8.552, 6.268, 20.148], [-9.802, 6.99, 20.137], [-9.801, 8.433, 20.133], [0.003, -0.003, 16.642], [-1.252, 4.327, 16.619], [-1.87, 1.804, 16.624], [-2.498, -0.716, 16.63], [-3.126, -3.243, 16.621], [-3.129, 6.134, 16.637], [-3.751, 3.609, 16.617], [-4.373, 1.083, 16.619], [-5.0, -1.442, 16.616], [-5.62, -3.971, 16.619], [-6.247, 2.882, 16.621], [-6.877, 0.356, 16.626], [-1.041, -1.082, 14.188], [-2.291, 3.247, 14.188], [-2.916, 0.722, 14.188], [-3.541, -1.804, 14.188], [-4.166, -4.329, 14.188], [-4.166, 5.051, 14.188], [-4.791, 2.525, 14.188], [-5.415, 0.0, 14.188], [-6.04, -2.525, 14.188], [-6.665, -5.051, 14.188], [-7.29, 1.804, 14.188], [-7.915, -0.722, 14.188], [0.0, 0.0, 11.853], [-1.25, 4.329, 11.853], [-1.875, 1.804, 11.853], [-2.499, -0.722, 11.853], [-3.124, -3.247, 11.853], [-3.124, 6.133, 11.853], [-3.749, 3.608, 11.853], [-4.374, 1.082, 11.853], [-4.999, -1.443, 11.853], [-5.624, -3.968, 11.853], [-6.249, 2.886, 11.853], [-6.873, 0.361, 11.853], [-1.041, -1.082, 9.519], [-2.291, 3.247, 9.519], [-2.916, 0.722, 9.519], [-3.541, -1.804, 9.519], [-4.166, -4.329, 9.519], [-4.166, 5.051, 9.519], [-4.791, 2.525, 9.519], [-5.415, 0.0, 9.519], [-6.04, -2.525, 9.519], [-6.665, -5.051, 9.519], [-7.29, 1.804, 9.519], [-7.915, -0.722, 9.519], [0.0, 0.0, 7.088], [-1.25, 4.329, 7.088], [-1.875, 1.804, 7.088], [-2.499, -0.722, 7.088], [-3.124, -3.247, 7.088], [-3.124, 6.133, 7.088], [-3.749, 3.608, 7.088], [-4.374, 1.082, 7.088], [-4.999, -1.443, 7.088], [-5.624, -3.968, 7.088], [-6.249, 2.886, 7.088], [-6.873, 0.361, 7.088]]}}], "notes_on_the_results": {"notes": ["in the first cell, a second start, pressed to 2.2 Å from the contact, found no lower minimum close to it", "in the second cell, a second start, pressed to 2.2 Å from the contact, found no lower minimum close to it"]}, "run_times": ["starting structure from the learned potential PET-MAD, 2 runs (74 to 86 atoms): 36 to 42 s each on 16 vCPUs (AMD EPYC).", "r²SCAN+rVV10 relaxation in our DFT code, 4 runs (74 to 86 atoms): 264 to 2,492 s each on 16 vCPUs (AMD EPYC, Intel Xeon).", "r²SCAN+rVV10 single point in our DFT code, 2 runs (74 to 86 atoms): 85 to 110 s each on 60 vCPUs (AMD EPYC).", "r²SCAN+rVV10 single points on the whole and its two parts in our DFT code, 2 runs (74 to 86 atoms): 108 to 294 s each on 16 vCPUs (AMD EPYC, Intel Xeon)."]}